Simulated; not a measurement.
{"formula": "Ca6TiO8", "space_group": "Fm-3m", "property": "quasiparticle band gap", "method": {"name": "G₀W₀ from r²SCAN with the DFT code's correction for the incomplete basis, without phonons or spin–orbit coupling", "program": "The DFT code, with the basis correction from", "known_error": "In our tests on 28 compounds of Ti, V or Cr, G₀W₀ from r²SCAN with the basis correction and the self-energy's diagonal alone missed 9 measured band gaps by 0.3 eV on average (by 6% in the median) and by 0.9 at worst, and was too wide in 7 and too narrow in 2. It lay from 0.27 eV below to 2.61 eV above the 19 measured optical gaps, which excitons can lower, and differed from them by 32% in the median. Spin–orbit coupling was included in 24 of those tests."}, "notes": ["Excitons absorb light below this gap: by some tens of meV in a covalent semiconductor, by up to several tenths of an eV in an oxide, and by 1 to 4 eV where molecular ions or separate groups, such as NO₂⁻ or VO₄³⁻, hold them."], "values": {"band_gap_eV": 5.9, "gap_type": "direct", "valence_top_at": "Γ", "conduction_bottom_at": "Γ", "least_direct_gap_eV": 5.9, "numerical_error_eV": 0.25, "quasiparticle_weight_at_valence_top": 0.76, "quasiparticle_weight_at_conduction_bottom": 0.77, "gap_between_the_same_states_in_r²SCAN_eV": 3.98, "gap_between_the_same_states_with_bare_exchange_eV": 16.0}, "structure": {"cell": {"a": 9.416}, "sites": [["Ca", "24d", 0, 0.25, 0.25], ["Ti", "4a", 0, 0, 0], ["O", "8c", 0.25, 0.25, 0.25], ["O", "24e", 0.2131, 0, 0]], "relaxed_in": "r²SCAN", "starting_structure": "a calculated one from the Alexandria database"}, "ground_state": {"method": "r²SCAN", "program": "dft", "energy_above_hull_meV_per_atom": 15, "band_gap_eV": 3.98, "magnetic_order": "none"}, "notes_on_the_results": {"notes": ["On 27 k-points, with the screening and the empty bands cut off at 100 eV, G₀W₀'s gap is an unconverged 5.91 eV between the final edge states. Extrapolating the mesh, from 16 and 27 points, changes that by 0.00 eV. The DFT code's own correction for the incomplete basis, taken from two further runs on that finer mesh, one without it and one with it and with the program's own choice of bands and screening cutoff, changes it by −0.01 eV. The numerical error is about ±0.25 eV, mostly from the basis. The basis's share of that error isn't measured for this crystal, but is taken as 40% of the correction, and at least 0.25 eV.", "The compact d levels of Ti converge very slowly with the basis in GW, so where they form a band edge, the gap rests on the DFT code's correction for that basis, and may be off by a few tenths of an eV. Its accuracy isn't established for Ti, where the error may be larger.", "As is usual, this G₀W₀ takes only the self-energy's diagonal, and linearises the quasiparticle equation. The weights Z are from the runs without the basis correction.", "The DFT code gives the quasiparticle levels and their correction for the basis, and our own scripts extrapolate them in k-points and interpolate them onto a denser mesh of k-points."]}, "run_times": {"this_property": ["G₀W₀@r²SCAN quasiparticle energies with their ground state, 2 runs (15 atoms, 534 bands, 100 eV screening cutoff): 16 s (16 k-points) and 27 s (3×3×3 k-mesh) on 4 vCPUs.", "r²SCAN single point with band energies (15 atoms, 4×4×4 k-mesh, bands at 4 k-points): 10 s on 4 vCPUs (Intel Xeon Platinum 8488C).", "G₀W₀@r²SCAN quasiparticle energies without the basis correction, with their ground state (15 atoms, 3×3×3 k-mesh, 534 bands, 100 eV screening cutoff): 21 s on 4 vCPUs (Intel Xeon).", "G₀W₀@r²SCAN quasiparticle energies with the basis correction, with their ground state (15 atoms, 3×3×3 k-mesh, 348 bands, 101 eV screening cutoff): 23 s on 4 vCPUs (Intel Xeon).", "Together these used 6.5 vCPU-minutes."]}}